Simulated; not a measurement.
{"formula": "AlTi2VO6", "space_group": "P1", "property": "lattice thermal conductivity", "of": {"temperature_K": 600}, "method": {"name": "the phonons' Boltzmann equation with three-phonon, four-phonon and isotope scattering but none by spins, and wave-like tunnelling between branches, on forces from r²SCAN+U", "program": "The DFT code, phono3py 4.13 and FourPhonon 1.3, with our own scripts for the force constants", "known_error": "Our test against measurement left out runs that failed such a check."}, "notes": ["The crystal is taken as perfectly ordered, and any mixing of its elements on one kind of site, as in a solid solution, would usually lower the conductivity, and greatly if their masses differ widely.", "The forces are those of the antiferromagnetic state that was calculated, at 0 K. Heat that the spins carry is left out, and so is their scattering of phonons. That scattering would lower the lattice's part, above all where the spins are disordered. In our test at 300 K, MnF₂, MnO and MnTe, and NiO and Fe₂O₃ with a U, came out at 0.7 to 1.4 times their measured conductivities, but Cr₂O₃ at 3.4 times.", "An element's sites are numbered in the order in which the structure lists them.", "Wavevectors q are in the reciprocal axes of the conventional cell.", "The remaining notes are on the crystal's structure and ground state.", "In our tests on oxides, the gap in r²SCAN with a U missed measured ones by 0.5 eV on average, and was about as often too wide as too narrow.", "r²SCAN+U can choose the wrong magnetic order, or give one to a crystal that really has none.", "With a U, an order of the d orbitals can distort a crystal far more than it really does."], "caution": "Some of these results are doubtful; see the notes after them.", "structure": {"cell": {"a": 5.04, "b": 5.042, "c": 5.385, "alpha": 62.12, "beta": 89.85, "gamma": 60.13}, "sites": [["Al", "1a", 0, 0, 0], ["Ti", "1a", 0.3008, 0.4037, 0.8977], ["Ti", "1a", 0.7986, 0.4038, 0.3943], ["V", "1a", 0.4975, 0.0058, 0.4958], ["O", "1a", 0.0743, 0.1934, 0.197], ["O", "1a", 0.1865, 0.2, 0.7135], ["O", "1a", 0.3878, 0.5391, 0.1982], ["O", "1a", 0.6106, 0.4792, 0.7167], ["O", "1a", 0.736, 0.8741, 0.199], ["O", "1a", 0.9079, 0.903, 0.712]], "relaxed_in": "r²SCAN+U (U = 1.4 eV on Ti and 1 eV on V)", "starting_structure": "a calculated one from the Alexandria database"}, "values": {"conductivity_W_per_m_K": null}, "ground_state": {"method": "r²SCAN+U", "program": "dft", "energy_above_hull_meV_per_atom": 37, "magnetic_order": "antiferromagnetic"}, "notes_on_the_results": {"notes": ["Those differ slightly, which adds to the error of any difference between the runs, and can by itself fail a check.", "The conductivity isn't settled, since the fitted force constants miss the cubic forces by 29.4%, where the limit is 25%. That is a failure of the fit, which in a magnet or a metal can come of the electrons changing their state as the atoms move.", "The solution itself came to 5.79 W/(m K), as a mean over directions. That and the figures below may be far off, and count as no values. The force constants were fitted to the forces in 134 randomly displaced supercells, with Born charges found by perturbation theory with PBEsol+U, on the crystal as relaxed in that, with a U of 4 eV on Ti and 2.4 eV on V.", "By direction, the solution came to 5.77 W/(m K) along a, 5.51 along b and 6.02 along c, and its principal values are 5.24, 5.80 and 6.34. The lowest lies 36° from the normal to a and c.", "The heat capacity is 3.81 MJ/(m³ K). In displacements as large as classical thermal motion's, the cubic forces are 22% of the harmonic ones. The strongest bonds set that figure, which says little of a loosely held atom. Over all the modes, most of which carry little heat, the phonons' widths are on average 3.2% of their frequencies. Four-phonon collisions make 5% of the scattering of those that carry the heat.", "Half of the heat is carried by phonons below 104 cm⁻¹, and nine tenths below 242, in a spectrum that reaches 714. Half is carried by free paths of over 17 nm, in modes that hold 0.67% of the heat capacity. Half is carried by phonons that are faster than 4.5 km/s, and half by those that live longer than 3.2 ps. These medians follow whichever modes still carry the heat, so more scattering can raise them.", "By frequency, in steps of 50 cm⁻¹ from zero, the shares of the heat are 15, 33, 26, 12, 5 and 4%, with 5% above 300. By branch, counted from the lowest at each wavevector, the first 6 carry 26, 29, 30, 2, 1 and 1%, and the other 24 together 10%.", "These are the 8 modes with the largest shares of the heat on this mesh of 1,089 wavevectors, each with its number of equivalent wavevectors, its frequency, speed and lifetime, and their joint share: branch 3 at q = (0, 0, 1/9), ×2, 71 cm⁻¹, 8.5 km/s, 18 ps, 3.6%; branch 3 at q = (1/11, 1/11, 0), ×2, 65 cm⁻¹, 8.7 km/s, 13 ps, 2.6%; branch 3 at q = (1/11, 0, 0), ×2, 64 cm⁻¹, 8.7 km/s, 13 ps, 2.6%; branch 2 at q = (1/11, 0, −1/9), ×2, 44 cm⁻¹, 4.8 km/s, 30 ps, 1.8%; branch 3 at q = (0, 1/11, 1/9), ×2, 65 cm⁻¹, 8.2 km/s, 9.1 ps, 1.7%; branch 2 at q = (1/11, 1/11, 1/9), ×2, 45 cm⁻¹, 4.8 km/s, 24 ps, 1.4%; branch 1 at q = (0, 1/11, 0), ×2, 34 cm⁻¹, 4.3 km/s, 28 ps, 1.4%; branch 3 at q = (0, 1/11, 0), ×2, 72 cm⁻¹, 8.7 km/s, 6.3 ps, 1.2%. The modes nearest Γ also stand for the longer waves that the mesh misses, so their shares, and those of the lowest frequencies, depend on the mesh.", "It would be 4% higher without four-phonon scattering, the same with one isotope of each element, and the same by relaxation times. Tunnelling between modes gives 13% of it, or 0.75 W/(m K), which is left out of the shares of the heat above. Our own correction for the longest sound waves, which phono3py's mesh samples poorly, gives 12% of the conductivity. In grains of 100 nm, whose walls scatter every phonon, it is 4.57 W/(m K), or 79% as much. That includes 0.75 W/(m K) of tunnelling, which was calculated again with the walls' scattering added to the modes' widths. Of the heat in those grains, tunnelling aside, half is carried below 121 cm⁻¹ and nine tenths below 260, and the lowest three branches carry 80%. With tunnelling, the conductivity within such a grain is 4.57 W/(m K) along a, 4.38 along b and 4.71 along c. Tunnelling isn't calculated again for the mean values without four-phonon scattering and with one isotope of each element, but is held at 0.75 W/(m K).", "By the fitted force constants, the lowest optical mode at Γ is 224 cm⁻¹, with 58% of its kinetic energy on Ti (34% on Ti2 and 24% on Ti1), 24% on V and 15% on O; and the lowest mode of the waves that double the cell, at q = (1/2, 1/2, 1/2), is 138 cm⁻¹, with 51% of its kinetic energy on Ti (30% on Ti2 and 21% on Ti1), 26% on O and 15% on V. A mode can be low because its atoms are heavy, so these shares needn't show which atom is held most loosely.", "A separate calculation of its harmonic spectrum, by frozen waves, found no imaginary mode at its own wavevectors.", "The remaining notes are on the crystal's structure and ground state.", "The crystal's structure is within 0.1 Å of space group R3.", "The crystal's relaxation began in space group R3 with 10 atoms in the primitive cell, and didn't keep that symmetry."]}, "run_times": {"this_property": ["Drawing of randomly displaced supercells: 4 s on 4 vCPUs (AMD EPYC).", "r²SCAN+U single point, 145 runs (spin-polarised): from 29 s (60 atoms, 12 k-points) to 4.2 min (100 atoms, 8 k-points) on 16 vCPUs, summing to 2.9 h.", "r²SCAN+U single point, with its SCF unconverged (80 atoms, 2×2×2 k-mesh, spin-polarised): 5.8 min on 16 vCPUs (AMD EPYC).", "r²SCAN+U single point (80 atoms, 2×2×2 k-mesh, spin-polarised): 9.4 min on 32 vCPUs (Intel Xeon).", "PBEsol+U single point, 4 runs (20 atoms, spin-polarised): from 13 s (24 k-points, light settings) to 31 s (54 k-points) on 4 vCPUs (AMD EPYC), summing to 78 s.", "PBEsol+U single point (20 atoms, 200 k-points, spin-polarised): 25 s on 16 vCPUs (AMD EPYC).", "PBEsol+U search for the lowest filling of the orbitals, 2 runs (20 atoms, 18 k-points, spin-polarised, light settings): 12 to 83 s each on 4 vCPUs (AMD EPYC).", "PBEsol+U relaxation (20 atoms, 54 k-points, spin-polarised, 6 steps): 26 s on 16 vCPUs (AMD EPYC).", "PBEsol+U single point with band energies, 3 runs (20 atoms, 200 k-points, spin-polarised): from 24 s (bands at 15 k-points) to 36 s (bands at 134 k-points) on 16 vCPUs (AMD EPYC), summing to 88 s.", "PBEsol+U DFPT permittivity and Born charges with their ground state (20 atoms, 108 k-points, 144-point k-mesh for the field's response in a reduced basis, spin-polarised): 4.3 min on 16 vCPUs (AMD EPYC).", "phono3py and FourPhonon, phonon Boltzmann transport with three-phonon scattering and randomly sampled four-phonon processes, after a fit of force constants to given forces (10 atoms, 1,089 three-phonon q-points): 19 min on 16 vCPUs (AMD EPYC).", "Together these used 60 vCPU-hours."]}}